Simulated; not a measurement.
{"formula": "Y4Cu3Au", "space_group": "Pmm2", "property": "orbital make-up of the electronic states", "method": {"name": "r²SCAN, with Löwdin's projections of the states", "program": "our DFT code", "known_error": "In our tests on 61 crystals, our DFT code and VASP agreed within 0.05 eV on a centre and 1 point on a share nine times in ten, but another choice of orbitals often changes a share by 10 to 60% of itself, and typically moves a centre by 0.1 eV, or by 0.3 for an early metal's d and 0.7 for a metal's p."}, "notes": ["Our DFT code projects the states on free atoms' orbitals, made orthogonal by Löwdin's method, and our own script averages over energy, so counts and shares are approximate.", "A shell's centre is the mean energy of the middle 80% of its filled states, over all its element's atoms, and its marks are the means around their 10% and 90% points. Its count includes its share of the bonds, so a formally empty shell has one too.", "Energies are from the Fermi level, and states are counted down to −12 eV, or −17 for Y 4d. A shell may have gaps between its marks, so its centre is a mean and needn't be a level. Weight in a distant band can pull a mark far out, and the centre too.", "Densities of states are of both spins, and are converged to about 5%, except beside narrow peaks and in dips. Those at the Fermi level are averaged over about 0.1 eV, so beside a steep edge they take in its tail.", "The rest of the states lies in shells that aren't named, such as most elements' outer s, or in no orbital, as between the atoms. Most metals' empty p shells aren't projected on, so their neighbours' counts and shares take in part of that weight.", "The d shell of Y is wide enough to take in part of the neighbours' states, so its weight in the filled states and at the Fermi level can be too high.", "These states are calculated without spin–orbit coupling, which would split Au 5d."], "values": {"filled_shells": {"Y 4d": {"electrons_per_atom": 2.2, "centre_eV": -1.95, "lower_mark_eV": -4.9, "upper_mark_eV": -0.2}, "Cu 3d": {"electrons_per_atom": 9.7, "centre_eV": -3.34, "lower_mark_eV": -3.8, "upper_mark_eV": -2.9}, "Au 5d": {"electrons_per_atom": 9.5, "centre_eV": -5.48, "lower_mark_eV": -5.8, "upper_mark_eV": -4.5}}, "states_at_the_fermi_level_per_eV_per_atom": 0.81, "mean_states_per_eV_per_atom_in_ranges_from_the_fermi_level": {"−1.5 to 0 eV": 0.58, "−0.3 to 0 eV": 0.67, "0 to 0.3 eV": 0.81, "0 to 1.5 eV": 0.97}, "shares_at_the_fermi_level_percent": {"Y 4d": 70, "Cu 3d": 3, "Au 5d": 1, "the rest": 26}, "states_at_the_fermi_level_per_eV_per_atom_of_its_element": {"Y 4d": 1.13, "Cu 3d": 0.069, "Au 5d": 0.055}}, "structure": {"cell": {"a": 3.768, "b": 4.529, "c": 10.402}, "sites": [["Y", "1a", 0, 0, 0], ["Y", "1b", 0, 0.5, 0.2858], ["Y", "1c", 0.5, 0, 0.5042], ["Y", "1d", 0.5, 0.5, 0.7739], ["Cu", "1a", 0, 0, 0.7105], ["Cu", "1b", 0, 0.5, 0.5704], ["Cu", "1c", 0.5, 0, 0.2204], ["Au", "1d", 0.5, 0.5, 0.0636]], "relaxed_in": "r²SCAN", "starting_structure": "a calculated one from the Alexandria database"}, "ground_state": {"method": "r²SCAN", "program": "our DFT code", "energy_above_hull_meV_per_atom": 11, "magnetic_order": "none"}, "notes_on_the_results": {"notes": ["Within 1.5 eV of the Fermi level the density of states, per eV and atom and averaged over about 0.1 eV, is highest (1.11) at +1.20 eV. Within 1.5 eV of the Fermi level it is lowest (0.34) at the lower end of that range."]}, "run_times": {"this_property": ["Our DFT code, r²SCAN single point with density of states (8 atoms, 320 k-points, 1,785-point k-mesh for the density of states): 47 s on 16 vCPUs (AMD EPYC)."]}}